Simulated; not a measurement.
{"formula": "Cu(BF4)2", "space_group": "C2/m", "property": "orbital make-up of the electronic states", "method": {"name": "r²SCAN+U+rVV10 (U = 3 eV on Cu), with Löwdin's projections of the states", "program": "our DFT code", "known_error": "In our tests on eleven compounds of Cr to Ni, VASP's U, which acts on other orbitals than our DFT code's, gave the d states 1 to 9 points more of the valence edge, in one made the lowest empty state another band's, and moved the d states' centre up by up to 0.4 eV and the anion's p down by up to 0.6 in the five where those were compared, while another choice of orbitals often changes a share by 10 to 60% of itself."}, "notes": ["Our DFT code projects the states on free atoms' orbitals, made orthogonal by Löwdin's method, and our own script averages over energy, so counts and shares are approximate.", "A shell's centre is the mean energy of the middle 80% of its filled states, over all its element's atoms, and its marks are the means around their 10% and 90% points. Its count includes its share of the bonds, so a formally empty shell has one too.", "What a shell has below the lowest energy that is counted, as in the 2s bands of N, O and F, is left out, so its count can be short.", "Energies are from the valence-band top, and states are counted down to −12 eV. A shell may have gaps between its marks, so its centre is a mean and needn't be a level. Weight in a distant band can pull a mark far out, and the centre too.", "The U lowers the filled states of the shell that it acts on and raises the empty ones, so these figures depend on its size.", "The shares of the highest filled and the lowest empty state are means over any states that are degenerate with them. Those within 0.3 eV can differ, since a flatter band nearby can outweigh that state.", "The rest of the states lies in shells that aren't named, such as most elements' outer s, or in no orbital, as between the atoms. Most metals' empty p shells aren't projected on, so their neighbours' counts and shares take in part of that weight.", "The remaining notes are on the crystal's structure and ground state.", "In our tests on five chlorides and bromides, the gap in r²SCAN with a U was up to 1.5 eV too narrow. We have tested no fluoride, whose gap may be several eV too narrow.", "r²SCAN+U+rVV10 can choose the wrong magnetic order, or give one to a crystal that really has none."], "caution": "The crystal's structure or ground state is in some doubt; see the notes after the results.", "structure": {"cell": {"a": 9.059, "b": 5.769, "c": 4.824, "beta": 97.07}, "sites": [["Cu", "2a", 0, 0, 0], ["B", "4i", 0.2004, 0, 0.6726], ["F", "4i", 0.1615, 0, 0.3863], ["F", "4i", 0.3475, 0, 0.7492], ["F", "8j", 0.1262, 0.1927, 0.7941]], "relaxed_in": "r²SCAN+U+rVV10 (U = 3 eV on Cu)", "starting_structure": "a calculated one from the Alexandria database"}, "values": {"filled_shells": {"Cu 3d": {"electrons_per_atom": 9.1, "centre_eV": -2.45, "lower_mark_eV": -5.1, "upper_mark_eV": -0.5}, "B 2p": {"electrons_per_atom": 0.8, "centre_eV": -4.93, "lower_mark_eV": -5.8, "upper_mark_eV": -2.8}, "F 2p": {"electrons_per_atom": 5.5, "centre_eV": -2.79, "lower_mark_eV": -5.8, "upper_mark_eV": -0.8}}, "shares_within_0.3_eV_of_the_valence_band_top_percent": {"Cu 3d": 56, "F 2p": 42, "the rest": 2}, "shares_within_0.3_eV_of_the_conduction_band_bottom_percent": {"Cu 3d": 79, "F 2p": 18, "the rest": 2}, "shares_of_the_highest_filled_state_percent": {"Cu 3d": 56, "F 2p": 42, "the rest": 2}, "shares_of_the_lowest_empty_state_percent": {"Cu 3d": 79, "F 2p": 18, "the rest": 2}, "other_spins_edge_below_the_valence_band_top_eV": 0.42, "other_spins_edge_above_the_conduction_band_bottom_eV": 4.48, "top_and_bottom_have_opposite_spins": false}, "ground_state": {"method": "r²SCAN+U+rVV10", "program": "our DFT code", "energy_above_hull_meV_per_atom": 42, "magnetic_order": "ferromagnetic", "kind_of_order_is_decided_in_this_method": false}, "notes_on_the_results": {"notes": ["The remaining notes are on the crystal's structure and ground state.", "The crystal's relaxation moved far from the starting structure.", "The magnetic order is undecided, since the lowest states are too close to rank with confidence.", "The electrons with a U may settle in several states, and this is the lowest that a search found in this cell."]}, "run_times": {"this_property": ["Our DFT code, r²SCAN+U+rVV10 single point with density of states (11 atoms, 150 k-points, 12×12×12 k-mesh for the density of states, spin-polarised): 35 s on 16 vCPUs (AMD EPYC)."]}}